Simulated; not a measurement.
{"series": "Responses to fields and strains: Hf0.5Zr0.5O2 with 1 X on cation sites and 1 anion vacancy, in a cell of 32 formula units, as a (001) film at -3% strain", "what_changes": "the element X", "about": "These values are gathered from the members' own records, and the series may have further members that aren't given here. A pair of members is compared in the methods that have both. The methods disagree on it if two put it in opposite orders, each by more than any stated margin, and it's otherwise too close to tell if one is within that margin. Signs are counted likewise. A percentage is null where the mean size is within the margin. Agreement between methods doesn't show that they're right.", "quantities": [{"quantity": "the polar phase's static permittivity normal to the film", "methods_and_checks": ["DFT, for one domain at 0 K, from structures that the learned potential PET-MAD proposed. Each functional has its own relaxations. Against measurements, the static permittivity of stress-free cells in r²SCAN+rVV10 had errors of −31 to +145% (8 values) in HfO2 and its alloys and −11 to +27% (6 values) in ZrO2 and its alloys."], "members": [{"member": "Sr", "r²SCAN+rVV10": 24.3, "r²SCAN": 24.5, "PBEsol": 25.1, "LDA": 24.4}, {"member": "Mg", "r²SCAN+rVV10": 24.7, "r²SCAN": 24.8, "PBEsol": 25.3, "LDA": 25.1}, {"member": "Ca", "r²SCAN+rVV10": 24.5, "r²SCAN": 24.7, "PBEsol": 25.3, "LDA": 25.4}, {"member": "Ba", "r²SCAN+rVV10": 24.6, "r²SCAN": 24.8, "PBEsol": 25.3, "LDA": 24.6}], "agreement": {"margin": 0.2, "all methods": {"on_each_member's_sign": {"agree": 4, "disagree": 0}, "on_each_pair's_order": {"agree": 0, "disagree": 0, "too_close_to_tell": 6}}, "r²SCAN against r²SCAN+rVV10": {"on_each_member's_sign": {"agree": 4, "disagree": 0}, "on_each_pair's_order": {"agree": 2, "disagree": 0, "too_close_to_tell": 4}, "mean_difference": 0.175, "mean_absolute_difference_as_percent_of_the_mean_size": 0.7, "mean_absolute_difference_in_changes_between_members_as_percent_of_their_mean_size": 23.1}, "PBEsol against r²SCAN+rVV10": {"on_each_member's_sign": {"agree": 4, "disagree": 0}, "on_each_pair's_order": {"agree": 0, "disagree": 0, "too_close_to_tell": 6}, "mean_difference": 0.725, "mean_absolute_difference_as_percent_of_the_mean_size": 3.0, "mean_absolute_difference_in_changes_between_members_as_percent_of_their_mean_size": 53.8}, "LDA against r²SCAN+rVV10": {"on_each_member's_sign": {"agree": 4, "disagree": 0}, "on_each_pair's_order": {"agree": 1, "disagree": 0, "too_close_to_tell": 5}, "mean_difference": 0.35, "mean_absolute_difference_as_percent_of_the_mean_size": 1.4, "mean_absolute_difference_in_changes_between_members_as_percent_of_their_mean_size": 230.8}}}, {"quantity": "the polar phase's e33, in C/m²", "methods_and_checks": ["DFT, for one domain at 0 K, from structures that the learned potential PET-MAD proposed. Each functional has its own relaxations. Signs are for an axis along the polarisation, as counted from the fluorite structure. This quantity wasn't checked against measurements in HfO2 or ZrO2."], "members": [{"member": "Sr", "r²SCAN+rVV10": -0.69, "r²SCAN": -0.43, "PBEsol": -0.58, "LDA": -0.91}, {"member": "Mg", "r²SCAN+rVV10": -0.23, "r²SCAN": -0.04, "PBEsol": -0.19, "LDA": -0.4}, {"member": "Ca", "r²SCAN+rVV10": -0.49, "r²SCAN": -0.24, "PBEsol": -0.38, "LDA": -0.66}, {"member": "Ba", "r²SCAN+rVV10": -0.69, "r²SCAN": -0.43, "PBEsol": -0.62, "LDA": -0.97}], "agreement": {"margin": 0.015, "all methods": {"on_each_member's_sign": {"agree": 4, "disagree": 0}, "on_each_pair's_order": {"agree": 5, "disagree": 0, "too_close_to_tell": 1}}, "r²SCAN against r²SCAN+rVV10": {"on_each_member's_sign": {"agree": 4, "disagree": 0}, "on_each_pair's_order": {"agree": 5, "disagree": 0, "too_close_to_tell": 1}, "mean_difference": 0.24, "mean_absolute_difference_as_percent_of_the_mean_size": 45.7, "mean_absolute_difference_in_changes_between_members_as_percent_of_their_mean_size": 13.9}, "PBEsol against r²SCAN+rVV10": {"on_each_member's_sign": {"agree": 4, "disagree": 0}, "on_each_pair's_order": {"agree": 5, "disagree": 0, "too_close_to_tell": 1}, "mean_difference": 0.0825, "mean_absolute_difference_as_percent_of_the_mean_size": 15.7, "mean_absolute_difference_in_changes_between_members_as_percent_of_their_mean_size": 15.8}, "LDA against r²SCAN+rVV10": {"on_each_member's_sign": {"agree": 4, "disagree": 0}, "on_each_pair's_order": {"agree": 5, "disagree": 0, "too_close_to_tell": 1}, "mean_difference": -0.21, "mean_absolute_difference_as_percent_of_the_mean_size": 40.0, "mean_absolute_difference_in_changes_between_members_as_percent_of_their_mean_size": 24.1}}}, {"quantity": "the polar phase's d33 with its plane clamped, in pm/V", "methods_and_checks": ["DFT, for one domain at 0 K, from structures that the learned potential PET-MAD proposed. Each functional has its own relaxations. Signs are for an axis along the polarisation, as counted from the fluorite structure. This quantity wasn't checked against measurements in HfO2 or ZrO2."], "members": [{"member": "Sr", "r²SCAN+rVV10": -1.71, "r²SCAN": -1.07, "PBEsol": -1.49, "LDA": -2.24}, {"member": "Mg", "r²SCAN+rVV10": -0.54, "r²SCAN": -0.1, "PBEsol": -0.46, "LDA": -0.88}, {"member": "Ca", "r²SCAN+rVV10": -1.17, "r²SCAN": -0.57, "PBEsol": -0.93, "LDA": -1.52}, {"member": "Ba", "r²SCAN+rVV10": -1.75, "r²SCAN": -1.11, "PBEsol": -1.63, "LDA": -2.45}], "agreement": {"margin": 0.05, "all methods": {"on_each_member's_sign": {"agree": 4, "disagree": 0}, "on_each_pair's_order": {"agree": 5, "disagree": 0, "too_close_to_tell": 1}}, "r²SCAN against r²SCAN+rVV10": {"on_each_member's_sign": {"agree": 4, "disagree": 0}, "on_each_pair's_order": {"agree": 5, "disagree": 0, "too_close_to_tell": 1}, "mean_difference": 0.58, "mean_absolute_difference_as_percent_of_the_mean_size": 44.9, "mean_absolute_difference_in_changes_between_members_as_percent_of_their_mean_size": 15.3}, "PBEsol against r²SCAN+rVV10": {"on_each_member's_sign": {"agree": 4, "disagree": 0}, "on_each_pair's_order": {"agree": 5, "disagree": 0, "too_close_to_tell": 1}, "mean_difference": 0.165, "mean_absolute_difference_as_percent_of_the_mean_size": 12.8, "mean_absolute_difference_in_changes_between_members_as_percent_of_their_mean_size": 13.9}, "LDA against r²SCAN+rVV10": {"on_each_member's_sign": {"agree": 4, "disagree": 0}, "on_each_pair's_order": {"agree": 5, "disagree": 0, "too_close_to_tell": 1}, "mean_difference": -0.48, "mean_absolute_difference_as_percent_of_the_mean_size": 37.1, "mean_absolute_difference_in_changes_between_members_as_percent_of_their_mean_size": 30.2}}}, {"quantity": "the tetragonal phase's static permittivity normal to the film, with its fourfold axis along the film's normal", "methods_and_checks": ["DFT, for one domain at 0 K, from structures that the learned potential PET-MAD proposed. Each functional has its own relaxations. Against measurements, the static permittivity of stress-free cells in r²SCAN+rVV10 had errors of −31 to +145% (8 values) in HfO2 and its alloys and −11 to +27% (6 values) in ZrO2 and its alloys."], "members": [{"member": "Sr", "note": "In r²SCAN the tetragonal cell has distorted with the cell's own period, and only 55% of the Hf and Zr that could have eight bonds keep them. That can halve its permittivity. The other methods are in a less distorted form. The tetragonal phase's atoms moved further after its cell was relaxed, which leaves a stress of 1.0 GPa in r²SCAN.", "r²SCAN+rVV10": 20.3, "r²SCAN": 21.1, "PBEsol": 21.3, "LDA": 21.0}, {"member": "Mg", "r²SCAN+rVV10": 18.0, "r²SCAN": 18.0, "PBEsol": 19.3, "LDA": 19.5}, {"member": "Ca", "r²SCAN+rVV10": 18.5, "r²SCAN": 18.6, "PBEsol": 19.9, "LDA": 19.9}, {"member": "Ba", "note": "In every method the tetragonal cell has distorted with the cell's own period, and only 37 to 44% of the Hf and Zr that could have eight bonds keep them. That can halve its permittivity.", "r²SCAN+rVV10": 19.6, "r²SCAN": 19.8, "PBEsol": 21.0, "LDA": 20.6}], "agreement": {"margin": 0.2, "all methods": {"on_each_member's_sign": {"agree": 4, "disagree": 0}, "on_each_pair's_order": {"agree": 6, "disagree": 0}}, "r²SCAN against r²SCAN+rVV10": {"on_each_member's_sign": {"agree": 4, "disagree": 0}, "on_each_pair's_order": {"agree": 6, "disagree": 0}, "mean_difference": 0.275, "mean_absolute_difference_as_percent_of_the_mean_size": 1.4, "mean_absolute_difference_in_changes_between_members_as_percent_of_their_mean_size": 31.2}, "PBEsol against r²SCAN+rVV10": {"on_each_member's_sign": {"agree": 4, "disagree": 0}, "on_each_pair's_order": {"agree": 6, "disagree": 0}, "mean_difference": 1.27, "mean_absolute_difference_as_percent_of_the_mean_size": 6.7, "mean_absolute_difference_in_changes_between_members_as_percent_of_their_mean_size": 16.2}, "LDA against r²SCAN+rVV10": {"on_each_member's_sign": {"agree": 4, "disagree": 0}, "on_each_pair's_order": {"agree": 6, "disagree": 0}, "mean_difference": 1.15, "mean_absolute_difference_as_percent_of_the_mean_size": 6.0, "mean_absolute_difference_in_changes_between_members_as_percent_of_their_mean_size": 35.0}}}, {"quantity": "the monoclinic phase's static permittivity normal to the film, with its long axis (when stress-free) along the film's normal and its twofold axis in the film's plane", "methods_and_checks": ["DFT, for one domain at 0 K, from structures that the learned potential PET-MAD proposed. Each functional has its own relaxations. Against measurements, the static permittivity of stress-free cells in r²SCAN+rVV10 had errors of −31 to +145% (8 values) in HfO2 and its alloys and −11 to +27% (6 values) in ZrO2 and its alloys."], "members": [{"member": "Sr", "r²SCAN+rVV10": 15.5, "r²SCAN": 15.7, "PBEsol": 16.0, "LDA": 15.3}, {"member": "Mg", "r²SCAN+rVV10": 15.0, "r²SCAN": 15.2, "PBEsol": 15.5, "LDA": 14.8}, {"member": "Ca", "r²SCAN+rVV10": 15.1, "r²SCAN": 15.3, "PBEsol": 15.6, "LDA": 14.9}, {"member": "Ba", "r²SCAN+rVV10": 15.9, "r²SCAN": 16.0, "PBEsol": 16.3, "LDA": 15.6}], "agreement": {"margin": 0.2, "all methods": {"on_each_member's_sign": {"agree": 4, "disagree": 0}, "on_each_pair's_order": {"agree": 5, "disagree": 0, "too_close_to_tell": 1}}, "r²SCAN against r²SCAN+rVV10": {"on_each_member's_sign": {"agree": 4, "disagree": 0}, "on_each_pair's_order": {"agree": 5, "disagree": 0, "too_close_to_tell": 1}, "mean_difference": 0.175, "mean_absolute_difference_as_percent_of_the_mean_size": 1.1, "mean_absolute_difference_in_changes_between_members_as_percent_of_their_mean_size": 9.7}, "PBEsol against r²SCAN+rVV10": {"on_each_member's_sign": {"agree": 4, "disagree": 0}, "on_each_pair's_order": {"agree": 5, "disagree": 0, "too_close_to_tell": 1}, "mean_difference": 0.475, "mean_absolute_difference_as_percent_of_the_mean_size": 3.1, "mean_absolute_difference_in_changes_between_members_as_percent_of_their_mean_size": 9.7}, "LDA against r²SCAN+rVV10": {"on_each_member's_sign": {"agree": 4, "disagree": 0}, "on_each_pair's_order": {"agree": 5, "disagree": 0, "too_close_to_tell": 1}, "mean_difference": -0.225, "mean_absolute_difference_as_percent_of_the_mean_size": 1.5, "mean_absolute_difference_in_changes_between_members_as_percent_of_their_mean_size": 9.7}}}]}